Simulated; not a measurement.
{"formula": "BaIrCu2", "space_group": "R3m", "property": "optical response and colour of a metal", "method": {"name": "r²SCAN", "program": "dft", "known_error": "In our tests on 21 metals, its reflectance near 633 nm missed the measured one by 4 percentage points in the median, but by 19 to 28 in copper, TiN and AuAl₂, and in an earlier test by 38 in VN."}, "notes": ["The spectrum is that of independent particles, without local fields or spin–orbit coupling. The free electrons' damping isn't calculated, but taken as 0.1 eV. The transitions between bands are smeared by 0.1 eV, and their lifetimes, which would smooth peaks and dips, are left out.", "A reflectance is a flat surface's at normal incidence, and the colour is that of its mirror reflection in daylight. They and ε are means over polarisations. The film is free-standing and has that mean ε, and the sunlight is AM1.5G. The sphere is far smaller than the wavelength, and a value for a range is a mean over photon energy. The dip is the lowest clear local minimum from 390 to 750 nm, and its place is only rough.", "r²SCAN puts the filled d bands of Cu too high, so any transitions from them begin too low, in a true metal by some tenths of an eV.", "The lowest plasmon is taken as the first energy at which ε₁ rises through zero with an ε₂ under 2, or under 5 if that zero is sharp. The strongest peak of energy loss can lie far higher. Over 8 eV ε₁ often grazes zero, so the plasmon can be many eV wide, and another zero could have counted. Its energy hasn't been tested against measurement."], "values": {"unscreened_plasma_energy_of_free_electrons_eV": 3.96, "least_unscreened_plasma_energy_over_polarisations_eV": 2.13, "polarisation_of_plasmon_and_onset": "across c", "lowest_plasmon_eV": 16.9, "interband_onset_eV": null, "reflectance_percent": {"450 nm": 51, "550 nm": 51, "633 nm": 48, "650 nm": 49}, "permittivity_at_633_nm": {"ε1": 2.4, "ε2": 15}, "dip_in_reflectance": {"wavelength_nm": 610, "reflectance_percent": 47}, "interband_ε2": {"0.5 eV": 21, "0.75 eV": 23, "1 eV": 21, "1.25 eV": 15, "1.5 eV": 15, "2 eV": 14, "3 eV": 10, "5 eV": 4.8}, "colour_CIELAB": {"L*": 76, "a*": -2, "b*": -1, "C*": 2}, "sunlight_absorbed_by_an_opaque_piece_percent": 48, "daylight_through_a_10_nm_film_percent": 30, "width_of_hyperbolic_range_eV": 0.0, "absorption_of_a_small_sphere_in_water_um2_per_um3": {"400 to 700 nm": 16, "700 to 1350 nm": 4.9}, "mean_interband_ε2_from_800_to_2500_nm": 19}, "structure": {"cell": {"a": 4.317, "c": 16.316}, "sites": [["Ba", "3a", 0, 0, 0], ["Ir", "3a", 0, 0, 0.1823], ["Cu", "3a", 0, 0, 0.5062], ["Cu", "3a", 0, 0, 0.82]], "relaxed_in": "r²SCAN", "starting_structure": "a calculated one from the Alexandria database"}, "ground_state": {"method": "r²SCAN", "program": "dft", "energy_above_hull_meV_per_atom": 71, "magnetic_order": "none"}, "notes_on_the_results": {"notes": ["The free electrons' plasma energy is 3.96 eV (4.6 across c and 2.1 along c). The plasmon is given for light polarised across c, where the crystal conducts best. That polarisation's ε₁ first rises through zero at 6.27 eV, but with an ε₂ of 2.2 that is too damped to count as a plasmon. With such a loss a zero counts only if its width is under a fifth of its energy, and this one's width is 3.45 eV. The lowest zero that is sharp, or has little loss, is the plasmon at 16.90 eV.", "Up to 8 eV, the mean ε₂ of the transitions between bands has a local peak of 23 at 0.8 eV. For light polarised across c, the ε₂ of the transitions between bands is already over 1 at 0.3 eV, the lowest energy that is looked at, so no onset is given. A clear window, in which it stays under 1 just above the plasmon, is looked for only where the plasmon lies under 5 eV.", "At 633 nm, by axis, ε is −1.8 + 16i across c and 11 + 11i along c. Depending on the polarisation, it reflects 53% across c and 39% along c, a contrast of 13 points by the unrounded values.", "The absorption of a small sphere of it in water has no strong, clear peak between 0.5 and 5 eV, but rises to 111 μm² per μm³ by 5 eV. The sphere's plasmon needs ε₁ near −3.5 and a small ε₂.", "From 0.56 eV to 3.97 eV, ε₁ is negative for one polarisation and positive for another, and that is the widest of several such stretches. But to count as hyperbolic it has to be larger in size than ε₂ in both, and no such range is 0.05 eV wide. Within that stretch it comes nearest at 0.59 eV, where ε is −27 + 41i across c and 1.7 + 2.7i along c."]}, "run_times": {"this_property": ["r²SCAN single point with independent-particle optics (4 atoms, 700 k-points, 175-point k-mesh for the optics, 69 bands, k·p interpolation between the k-points): 59 s on 4 vCPUs (Intel Xeon)."]}}